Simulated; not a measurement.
{"formula": "ErHPo", "space_group": "P-6m2", "property": "relaxed structure and formation energy", "method": {"name": "r²SCAN", "program": "our DFT code", "known_error": "On compounds of trivalent lanthanides with 4f in the core in our tests, it missed measured volumes by 1.5% and five formation enthalpies by 0.1 eV per atom on average."}, "notes": ["DFT took every step of the relaxation. No distortion of lower symmetry was looked for, except any that an order of spins or orbitals brings, so the crystal may be unstable against one.", "The values with spin–orbit coupling rest on a further run, with no atom moved. All the others leave it out. In our tests on six compounds, our DFT code and VASP differed by 0.01 eV per atom on average in the coupling's effect on the formation energy.", "The hull is built from a list of measured and predicted phases of these elements, in the same method. Most of those were relaxed by a learned potential and then loosely by DFT, which in a few left the potential's cell as it was.", "The density takes Po's mass number as 209.", "The formation energy leaves out zero-point energy, which matters with so much hydrogen.", "Our list of phases has no other structure of this formula, so none was compared.", "Nearly all the compounds of Po from which the hull is built are copies of like elements' compounds, so a missing competing phase is likelier than usual.", "Er is calculated as trivalent, with its 4f electrons held in the core, so their moment and levels are left out. Its PAW file is pslibrary's, regenerated with an added f projector that was set by agreement with VASP.", "Holding 4f in the core leaves false steps in formation energy from one lanthanide to the next. The energy above the hull mostly cancels these steps. A frozen 4f shell overstates the lanthanides' contraction. In our r²SCAN tests against measured cells, insulators' volumes were typically 2% too large with Pr or Nd and 1 to 2% too small with Dy to Tm, against 0.5% too large with Y, La or Lu.", "Polonium has no stable isotope, so this crystal is radioactive.", "Without spin–orbit coupling, the gap in r²SCAN of a compound of Pb, Bi or Po can be far wider than the real one, as it is in PbTe and Bi₂Te₃.", "With spin–orbit coupling a gap in r²SCAN is usually too narrow, so it needn't be nearer the real one than the gap without.", "Its values with spin–orbit coupling are our DFT code's without it, plus the changes that VASP finds in r²SCAN, since our DFT code can't add it with our PAW files that hold 4f electrons in the core."], "structure": {"cell": {"a": 4.02, "c": 4.311}, "sites": [["Er", "1a", 0, 0, 0], ["H", "1c", "1/3", "2/3", 0], ["Po", "1f", "2/3", "1/3", 0.5]], "relaxed_in": "r²SCAN", "before_relaxation": {"source": "a calculated one, made by putting other elements into a structure from the Materials Project or the Crystallography Open Database, with its cell estimated from like compounds, by learned potentials and a fit to DFT's volumes", "space_group": "P-6m2", "cell": {"a": 4.02, "c": 4.367}, "sites": [["Er", "1a", 0, 0, 0], ["H", "1c", "1/3", "2/3", 0], ["Po", "1f", "2/3", "1/3", 0.5]]}}, "values": {"formation_energy_eV_per_atom": -1.069, "energy_above_hull_meV_per_atom": 0, "band_gap_eV": 1.83, "gap_is_direct": false, "least_direct_gap_eV": 1.92, "density_g_per_cm3": 10.38, "volume_Å3_per_atom": 20.11, "magnetic_order_without_4f_moments": "none", "formation_energy_with_spin_orbit_eV_per_atom": -0.994, "band_gap_with_spin_orbit_eV": 1.36, "least_direct_gap_with_spin_orbit_eV": 1.36, "dimensions_of_bonding": 3, "is_polar": false, "nearest_neighbours_Å": {"Er–H": 2.32, "Er–Po": 3.17}, "neighbours": {"Er": "3 H at 2.32 Å and 6 Po at 3.17 Å [ErH₃ trigonal plane]", "H": "3 Er at 2.32 Å [HEr₃ trigonal plane]", "Po": "6 Er at 3.17 Å"}, "lowest_mixture_of_other_formulas": [{"formula": "Er2Po3", "space_group": "Fddd", "share_of_atoms": 0.556, "formation_energy_eV_per_atom": -1.327, "structure_is_by_analogy": true}, {"formula": "ErH3", "space_group": "P-3c1", "share_of_atoms": 0.444, "formation_energy_eV_per_atom": -0.728, "structure_is_from": "the Materials Project"}], "energy_above_that_mixture_meV_per_atom": -8}, "notes_on_the_results": {"notes": ["Through its 3 H, Er shares corners with 6 Er (Er–H–Er 120°). That count leaves out Po.", "The formation energy is relative to hcp Er (taken without spin, though weak 5d moments would lower that metal by about 20 meV per atom in r²SCAN with 4f frozen), H₂ molecules and simple cubic Po.", "The relaxed crystal is itself among the listed phases, one built by analogy with a form of ErHSe.", "No moments survive from a start with parallel spins.", "The band gap is indirect, from A to a point near k = (0.31, 0, 0). The least direct gap lies at A. Here k is in the reciprocal axes of the conventional cell.", "In VASP's r²SCAN, the gap with spin–orbit coupling is 1.37 eV, against 1.83 eV without it. Its band edges weren't searched for again with spin–orbit coupling, so its gap with that may be too wide."]}, "run_times": {"relaxation_and_ground_state": ["Our DFT code, r²SCAN single point, 2 runs (3 atoms): 8 s (9×9×9 k-mesh) and 10 s (6×6×6 k-mesh, spin-polarised) on 4 vCPUs (Intel Xeon).", "Our DFT code, r²SCAN relaxation (3 atoms, 6×6×6 k-mesh, 8 steps): 35 s on 4 vCPUs (Intel Xeon Platinum 8259CL).", "Our DFT code, r²SCAN single point with band energies, 2 runs (3 atoms, 6×6×6 k-mesh): 2 s (bands at 22 k-points) and 8 s (bands at 94 k-points) on 4 vCPUs (Intel Xeon)."]}}